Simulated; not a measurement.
{"film": "amorphous In–Ga oxide (In:Ga = 1:1)", "defect": "an oxygen vacancy", "method": "Plane-wave PAW DFT in VASP 6.6.1, with the potentials In_d, Ga_d_GW, Zn, O and H, at 450 eV, in a periodic amorphous cell of about 72 metal atoms, made self-consistent at the one k-point (¼, ¼, ¼). Each run begins with a rough one in PBEsol, which in a charged cell gives a BRMIX warning, as it starts from neutral atoms. Every run is a single point at a structure that r²SCAN relaxed in our DFT code, in a cell that a learned potential had quenched. A defect's structure is a minimum from a search about one site. It needn't be the lowest there, nor its charge the stable one. The cell has one defect for about 100 O, and a uniform background cancels any charge. Its O are matched to the perfect film's by the least movement, which also names any vacant site, and a distance from the defect is from the nearest of that site and its H. r²SCAN and LAK are meta-GGAs, and HSE06 is a screened hybrid. A quadrupole coupling, as NMR sees it, is C_Q = eQV_zz/h, where V_zz is the largest principal value in size of the electric field gradient at the nucleus, with the atoms at rest and no spin. η is that tensor's asymmetry, from 0 to 1, and near 1 the sign of C_Q means little. Q is 2.85783 for ²H, −25.58 for ¹⁷O, 772 for ¹¹⁵In, 107 for ⁷¹Ga and 122 for ⁶⁷Zn, in mb (Pyykkö, Mol. Phys. 116, 1328, 2018), the last good to 8%. The cores are frozen, so their polarisation is left out. The atoms described are any H, any hydroxyl's O, the nearest metal to any H on metal and, where electrons are trapped, the nearby metal or pair of metals whose spheres gain most s electrons in r²SCAN. Beside an H, those must also match the metals that hold the electrons in our DFT code. If that leaves no O or no metal, the most changed one is added, which is that within 4 Å whose 1s level the defect moves most, up or down. In, Ga and Zn count as bonded to O within 2.65, 2.35 and 2.5 Å, and to H within 2.45, 2.2 and 2.25, and H to O within 1.3.", "film's_making": "The film is modelled by 8 cubic, periodic and stoichiometric cells of 180 atoms, with no surface and no hydrogen of their own. A learned potential cooled each from a melt, at 10 K/ps from 1,900 to 700 K, at no pressure. r²SCAN relaxed the cells to zero pressure, though a cube keeps a shear stress of about 1 GPa, and aged them: it put a vacancy (neutral, and +2) or a proton at each O, or a hydride beside each metal atom, relaxed, undid that and relaxed again, and kept any form that was over 0.04 eV lower with no O–O or metal–metal bond. A wider search can still find lower ones. A sputtered or ALD film isn't made so, and its structure may differ.", "known_errors": "Against PySCF's r²SCAN with all electrons in 11 small molecules, the gradients at In, Ga and Zn were on average 10 to 12% too small with the usual potentials, and 2 to 4% with semicore ones, which free the next s and p shells. With either they were about 4% too small at O, and 3% too large at H. In four cells of amorphous InGaZnO₄, semicore potentials raised In's by 10%, Ga's by 9% and Zn's by 4%. No value here is corrected for that. In five defects' cells with the usual potentials, a cutoff of 600 eV or four k-points moved an element's in r²SCAN by under 1% on average. No larger cell was tried, and no second code has repeated a film.", "lab_check": "Against seven measured couplings of Zn, Ga and O in crystalline oxides and hydroxides, r²SCAN's median miss was 20%, which misses our bar of 15%, LAK's 20% and HSE06's 18%. r²SCAN's were 20 to 26% too small at three Ga, 43% at the one Zn, and up to 17% too large at three O. With semicore potentials, which we tried afterwards, its median miss was 18%. We found none at In or H, or in a film.", "series": "Quadrupole couplings: oxygen vacancies in amorphous In–Ga oxide (In:Ga = 1:1)", "cell": {"name": "cell 8, site 88", "atoms_with_no_defect": "In36 Ga36 O108", "side_Å": 13.16, "film's_density_g/cm³": 6.02}, "charge": "0", "metals_about_the_vacant_site_in_the_perfect_film": "In3Ga", "atoms_within_4_Å_of_the_defect_or_described_below,_by_their_numbers_in_this_cell,_xyz_in_Å": "the vacant site: 0.00 0.00 0.00; Ga 69: -0.56 0.59 1.29; In 22: 1.87 0.11 -0.55; O 136: -2.16 -0.38 0.84; In 31: -1.64 -1.54 -0.89; In 0: -0.53 1.70 -1.70; O 147: -1.23 2.32 0.36; O 156: -1.73 0.08 -2.17; O 94: 1.37 2.15 -1.10; O 130: -0.47 -0.94 2.65; O 178: 2.58 -1.32 0.92; O 128: 1.39 -0.16 -2.73; O 80: -0.04 -2.58 -1.73; O 135: 0.01 1.91 2.54; Ga 57: -1.94 -2.02 2.05; In 20: 1.61 -1.62 2.75; O 103: -1.61 -3.14 0.60; Ga 48: 0.78 -1.80 -3.20", "about_this_form": ["In r²SCAN this form's highest filled level lies 0.3 to 0.7 eV under the conduction edge. "], "nuclei": [{"nucleus": "¹⁷O of atom 156", "is": "the most changed O within 4 Å", "neighbours_(and_how_many_O_each_metal_has)": "In at 2.06 Å (5 O), In at 2.06 Å (5 O), In at 2.11 Å (6 O)", "from_the_defect_Å": 2.77, "in_the_perfect_film": "In at 2.07 Å (5 O), In at 2.09 Å (6 O), In at 2.09 Å (6 O)", "moved_from_there_Å": 0.08, "in_the_perfect_film_in_r²SCAN": {"C_Q_MHz": 5.27, "η": 0.34}, "C_Q_MHz": {"r²SCAN": 5.92, "LAK": 5.44, "HSE06": 6.2}, "η": {"r²SCAN": 0.29, "LAK": 0.33, "HSE06": 0.26}}, {"nucleus": "¹¹⁵In of atom 22", "is": "a metal with a share of the trapped electrons", "neighbours": "O at 2.17, 2.18, 2.18 and 2.24 Å; nearest metal Ga at 3.09 Å", "from_the_defect_Å": 1.96, "in_the_perfect_film": "O at 2.12, 2.13, 2.13, 2.15 and 2.16 Å; nearest metal In at 3.12 Å", "moved_from_there_Å": 0.22, "s_electrons_gained_in_r²SCAN": 0.1, "in_the_perfect_film_in_r²SCAN": {"C_Q_MHz": 281, "η": 0.34}, "C_Q_MHz": {"r²SCAN": 316, "LAK": 318, "HSE06": 334}, "η": {"r²SCAN": 0.11, "LAK": 0.11, "HSE06": 0.11}}, {"nucleus": "⁷¹Ga of atom 69", "is": "a metal with a share of the trapped electrons", "neighbours": "O at 1.91, 1.92, 2.04 and 2.08 Å; nearest metal Ga at 3.00 Å", "from_the_defect_Å": 1.52, "in_the_perfect_film": "O at 1.88, 1.89, 1.94, 1.98 and 2.07 Å; nearest metal Ga at 2.97 Å", "moved_from_there_Å": 0.48, "s_electrons_gained_in_r²SCAN": 0.08, "in_the_perfect_film_in_r²SCAN": {"C_Q_MHz": -21.3, "η": 0.57}, "C_Q_MHz": {"r²SCAN": -18.2, "LAK": -17.3, "HSE06": -18.5}, "η": {"r²SCAN": 0.47, "LAK": 0.38, "HSE06": 0.42}}], "other_atoms_within_4_Å": {"columns": "the atom (and its neighbours), its distance from the defect in Å, C_Q in MHz in the perfect film in r²SCAN, the same here in r²SCAN, LAK and HSE06, and η here in r²SCAN", "rows": ["O 136 (In2Ga2) 2.35 2.78 3.49 3.26 3.56 0.26", "In 31 (5 O, was 6 O) 2.42 -136 192 190 201 0.41", "In 0 (5 O) 2.46 260 -323 -320 -341 0.76", "O 147 (In2Ga2) 2.65 2.83 4.35 4.09 4.51 0.42", "O 94 (In2Ga) 2.78 5.53 6.34 5.91 6.52 0.24", "O 130 (In2Ga2) 2.85 -2.49 -3.18 -3.04 -3.24 0.56", "O 178 (In2Ga) 3.04 5.12 4.71 4.26 4.98 0.04", "O 128 (In2Ga) 3.07 4.08 3.83 3.57 3.97 0.17", "O 80 (In2Ga) 3.10 4.79 4.57 4.18 4.84 0.28", "O 135 (Ga3) 3.17 4.69 3.98 3.73 4.20 0.65", "Ga 57 (5 O) 3.47 -15.3 -11.4 -11.5 -11.8 0.63", "In 20 (6 O) 3.57 260 187 185 196 0.28", "O 103 (In2Ga2) 3.58 -1.65 -1.84 -1.81 -1.86 0.30", "Ga 48 (4 O) 3.76 23.8 25.0 25.1 26.0 0.38"]}, "run_times": ["r²SCAN ground state, with core levels and field gradients, in VASP, 2 runs (179 to 180 atoms): 639 to 702 s each on 16 vCPUs (AMD EPYC).", "LAK ground state, with core levels and field gradients, in VASP (179 atoms): 1,141 s on 16 vCPUs (Intel Xeon).", "HSE06 ground state, with core levels and field gradients, in VASP (179 atoms): 3,002 s on 16 vCPUs (AMD EPYC)."]}